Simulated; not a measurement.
{"material": "amorphous Sr₀.₈Dy₀.₂O₁.₁ on GaN", "family": "amorphous insulators on GaN and silicon carbide", "design": {"channel": "GaN", "host": "Sr", "guest": "Dy", "share": 0.2, "nitrogen": 0}, "what": "band alignment of amorphous Sr₀.₈Dy₀.₂O₁.₁ on GaN(0001)", "method": "The line-up is the mean of 7 stacks in r²SCAN, and the insulator's edges are the median of 6 vibrating cells in dielectric-dependent PBE0. All were quenched with the learned potential PET-MAD. The channel's edges are HSE06's, with spin–orbit coupling. The code is our DFT code, but for the channel's lattice and spin–orbit shift and the permittivity, which are VASP's. The interfaces are abrupt, with no interlayer. A stack has a gap if r²SCAN gives it over 0.3 eV at its one k-point. The others are averaged in, and the barriers are unsound if they are the majority. VASP is version 6.6.1, in our patched build r9 for the channel, and our patched build r10 for the permittivity. Stacks and cells of the glass are tested by their structures, with limits of our own, and those that fail are left out of the means. A stack fails if no chain of bonds leads through its insulator, if it holds a molecule of N₂, or if it partly crystallised. A cell of the glass fails for either of the last two reasons, and also counts as partly crystallised if neighbouring cations' bond-order vectors q₆ overlap by over 0.5 on average. One with a bond between two anions is also run in r²SCAN on 2×2×2 k-points, and fails unless it has a gap of at least 0.5 eV there. Any that fail several tests are counted under only one. The method's own check against measurements was made without these tests. PET-MAD gives forces in two ways, as the gradient of its energy and by a quicker direct prediction, which needn't agree with it. The glass alone was quenched with the gradient. The stacks, and the glasses in the method's own check against measurements, were quenched with the direct forces. On average, the middles of the stacks' films are 83% as dense as the glass. The optical permittivity is from r²SCAN in VASP.", "check_against_measurements": {"summary": "Barriers for holes were compared with 18 photoemission values from three groups, mostly of simple oxides on GaN. A change of insulator within one group's values was 0.63 eV off, against 1.03 eV for predicting no change, but among the metal oxides alone it was hardly better than predicting no change. Barriers for electrons failed the same check (1.6 eV off, no better than no change), and oxynitrides, the interface's own dipole and the other properties are unchecked.", "properties": {"barrier for holes": {"bar": "missed, with an error in a change of 0.63 eV, where 0.5 was allowed and predicting no change gives 1.03", "least_change_taken_as_resolved": "0.65 eV"}}, "failed": {"barrier for electrons": "an error in a change of 1.63 eV, against a bar of 0.50 and 1.60 for predicting no change"}}, "known_limit": "Against 12 measured cases on GaN and SiC, ten of this method's conduction edges were within about 0.8 eV, as often high as low. MgO's was about 3 eV too low, and that of an oxide of Al and Ti 1.5 eV too high. So a change in the barrier for electrons between insulators was no better than predicting none. Where our DFT code holds a lanthanide's 4f shell in the core, it uses pslibrary's PAW files with an added f projector. That projector was set by agreement with VASP, so a repeat in VASP isn't wholly independent.", "caveats": ["The learned potential treated Dy as Y. DFT has Dy with its 4f shell in the core, so the edges leave out any 4f levels.", "By our own rule, a cell is partly crystallised if its cations' strongest Bragg peak is over half a perfect crystal's. Glassy ones have 0.15 to 0.4 of it, and some lie between.", "The hybrid's gaps of these glasses can miss those of real films by about 2 eV either way. Silica's is 9.9 eV against a measured 8.9 (Afanas'ev and Stesmans, 2000), and MgO's barriers on GaN are 2.3 eV for holes and 0.1 for electrons, against a measured 1.2 and 2.8 (Supardan and colleagues, 2019)."], "percent_of_stacks_with_a_gap": 85.714, "channel_gap_ev": 3.154, "values": {"electron_barrier_ev": 1.246, "hole_barrier_ev": 0.188, "insulator_gap_ev": 4.588, "density_g_cm3": 5.049, "optical_permittivity": 3.395}, "standard_errors_of_sampling": {"electron_barrier_ev": 0.178, "hole_barrier_ev": 0.149, "insulator_gap_ev": 0.119, "density_g_cm3": 0.033, "optical_permittivity": 0.022}, "tests_of_the_structures": {"stacks": {"calculated": 10, "passed": 7, "partly_crystallised": 3}, "cells_of_the_glass": {"calculated": 6, "passed": 6}}, "definitions": "The barrier for holes is the channel's valence edge less the insulator's, and that for electrons is the insulator's conduction edge less the channel's. By our own rule, the glass's valence edge passes over one filled level for every 20 anions, which in oxides usually puts it 0.2 to 0.7 eV under the highest, and with nitrogen can put it further. Its conduction edge passes over up to as many empty levels that are spread over fewer than ten atoms.", "run_times": ["r²SCAN and HSE06 on the channel's crystal in our DFT code (4 atoms): 11 s on 16 vCPUs (Intel Xeon).", "melt and quench of the insulator on the channel with PET-MAD, 10 runs (282 atoms): 1,209 to 2,496 s each on 16 vCPUs (AMD EPYC).", "r²SCAN relaxation of the stack in our DFT code, 10 runs (372 atoms): 518 to 2,574 s each on 16 vCPUs (Intel Xeon).", "melt, quench and vibrations of the glass with PET-MAD, on its energy's gradient, 6 runs (105 atoms): 2,840 to 3,550 s each on 4 vCPUs (AMD EPYC).", "r²SCAN relaxation of the glass in our DFT code, 6 runs (105 atoms): 132 to 466 s each on 16 vCPUs (AMD EPYC).", "levels of the glass in our DFT code, once with HSE06 and twice with dielectric-dependent PBE0, 6 runs (105 atoms): 317 to 473 s each on 16 vCPUs (AMD EPYC, Intel Xeon)."]}